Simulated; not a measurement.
{"formula": "CrHfTiO6", "space_group": "P4_2nm", "property": "magnetocrystalline anisotropy and orbital moments", "method": {"name": "r²SCAN with spin–orbit coupling, in the projected form, by second variation, without the spins' canting", "program": "dft", "known_error": "Our tests hardly cover such a crystal, and so don't give its error. r²SCAN has no unique form for spins that can tilt. On 60 random magnets with small cells, in the DFT code but with older PAW data and coarser k-meshes, the spin–orbit part in its multicollinear form, which we trust less, differed from the projected form's by a median of 21%, and had the other sign for 6."}, "notes": ["The anisotropy field is 2K/M, the magnetic hardness is √(K/μ₀M²), and the bound on the energy product is for a coercivity as large as that field.", "With so heavy an element, second variation can be a third off a self-consistent result.", "The anisotropy is for 0 K, and includes the dipolar energy. We haven't tested the orbital moments against measurements.", "An element's sites are numbered as they come in the structure.", "The remaining notes are on the crystal's structure and ground state.", "r²SCAN+U can choose the wrong magnetic order, or give one to a crystal that really has none."], "caution": "Some of these results are doubtful; see the notes after them.", "values": {"anisotropy_constant_MJ_per_m3": 0.095, "anisotropy_energy_meV_per_magnetic_atom": 0.058, "easy_axis": "c", "direction_is_clear_of_the_known_error": null, "anisotropy_field_T": 0.99, "magnetic_hardness_parameter": 1.44, "bound_on_the_energy_product_kJ_per_m3": 11, "spin_magnetisation_T": 0.24, "orbital_moments_μB": {"spins along c": {"Cr": -0.031}, "spins along a": {"Cr": -0.032}}}, "structure": {"cell": {"a": 4.616, "c": 9.126}, "sites": [["Cr", "2a", 0, 0, 0], ["Hf", "2a", 0, 0, 0.3308], ["Ti", "2a", 0, 0, 0.6694], ["O", "4c", 0.1859, 0.1859, 0.8353], ["O", "4c", 0.2013, 0.2013, 0.1562], ["O", "4c", 0.2083, 0.2083, 0.506]], "relaxed_in": "r²SCAN+U (U = 1 eV on Cr and 1.4 eV on Ti)", "starting_structure": "a calculated one from the Alexandria database"}, "ground_state": {"method": "r²SCAN+U", "program": "dft", "energy_above_hull_meV_per_atom": 90, "magnetic_order": "ferromagnetic"}, "notes_on_the_results": {"notes": ["These values may be far off, even in sign, since it is an insulator whose Cr has 2 of one spin's d orbitals, and none of the other's, over 80% full.", "Spin–orbit coupling is added to the collinear state by second variation. In r²SCAN the spin moments within atomic spheres are Cr 1.72, Ti 0.04, O3 −0.06 μB. This calculation leaves out the U, so its moments and gap differ from the ground state's. Without spin–orbit coupling, and on a rough k-mesh, the gap is about 0.3 eV.", "The easy axis comes out as c. Spins at right angles to it, along a, cost 0.058 meV per magnetic atom more, so K = 0.095 MJ/m³, to within about 0.010 from the k-points and their smearing. In our tests on insulators semilocal functionals have missed by as much as this K, so which direction is easiest is in some doubt.", "In meV per magnetic atom, the energy along a less that along c is made of +0.055 from spin–orbit coupling in second variation and +0.002 from the dipolar fields between the atoms (without a sample's shape). Half the change in each element's spin–orbit energy is Cr +0.063, Hf −0.012, Ti −0.001, O +0.006. That splits what two elements cause together equally between them, and would add up to the first part if second order were exact.", "Orbital moments are means over a site's atoms, projected on orthogonalised (Löwdin) atomic orbitals, in second variation, and positive where parallel to the atom's spin.", "The dipolar part is summed over the spin density of the run without spin–orbit coupling. It leaves out each atom's field on itself, taking an atom to be all the points that lie nearest to it.", "In its projected form, r²SCAN sees the spin density only along the direction that is being tested, so a tilt of the spins away from that direction has no exchange field. Symmetry lets the spins cant when they lie along some of these directions. The projected form leaves out the energy of that canting, which can exceed the whole anisotropy, and reverse its sign. Second variation in the multicollinear form, which includes canting but can also give an ion a false anisotropy, above all one of spin ½, would make the whole energy along a less that along c +0.059 meV per magnetic atom, in place of +0.058.", "The finest k-mesh has 576 points, with a smearing of 0.05 eV. The directions are compared by their free energies at that smearing. The PAW data and the cutoff, of 594 eV, are the defaults of the DFT code.", "The remaining notes are on the crystal's structure and ground state.", "In our tests on oxides of tetravalent or pentavalent Cr, so narrow a gap in r²SCAN with a U was typically a quarter of HSE06's. So it may be several times too narrow, though the only one that we could set against measurement was too wide."]}, "run_times": {"this_property": ["r²SCAN single point (18 atoms, 72 k-points, spin-polarised): 37 s on 4 vCPUs (Intel Xeon).", "NumPy and SciPy, dipolar sum over the spin density: 15 s on 4 vCPUs (Intel Xeon).", "r²SCAN single point with force-theorem magnetic anisotropy, continued from the converged state, 2 runs (18 atoms, 72 k-points, 576-point k-mesh for the non-self-consistent bands, spin-polarised): 4.7 to 5.3 min each on 4 vCPUs (Intel Xeon).", "Together these used 43 vCPU-minutes."]}}